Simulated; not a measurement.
{"formula": "Ba2MnV2O8(OH)", "space_group": "P2_1/m", "property": "lattice thermal conductivity", "of": {"temperature_K": 600}, "method": {"name": "the phonons' Boltzmann equation with three-phonon, four-phonon and isotope scattering but none by spins, and wave-like tunnelling between branches, on forces from r²SCAN+U", "program": "The DFT code, phono3py 4.13 and FourPhonon 1.3, with our own scripts for the force constants", "known_error": "In our tests near 300 K, some in PBEsol, crystals that were too anharmonic for this method or had imaginary modes came out at 0.3 to 4 times the measured value."}, "notes": ["The forces are those of the ferromagnetic state that was calculated, at 0 K. Heat that the spins carry is left out, and so is their scattering of phonons. That scattering would lower the lattice's part, above all where the spins are disordered. In our test at 300 K, MnF₂, MnO and MnTe, and NiO and Fe₂O₃ with a U, came out at 0.7 to 1.4 times their measured conductivities, but Cr₂O₃ at 3.4 times.", "An element's sites are numbered in the order in which the structure lists them.", "Wavevectors q are in the reciprocal axes of the conventional cell.", "The remaining notes are on the crystal's structure and ground state.", "In our tests on oxides, the gap in r²SCAN with a U missed measured ones by 0.5 eV on average, and was about as often too wide as too narrow.", "r²SCAN+U can choose the wrong magnetic order, or give one to a crystal that really has none."], "caution": "Some of these results are doubtful; see the notes after them.", "values": {"conductivity_W_per_m_K": null}, "structure": {"cell": {"a": 7.884, "b": 6.213, "c": 9.057, "beta": 112.2}, "sites": [["Ba", "2e", 0.2661, 0.25, 0.7584], ["Ba", "2e", 0.6764, 0.25, 0.5895], ["Mn", "2a", 0, 0, 0], ["V", "2e", 0.0489, 0.25, 0.3311], ["V", "2e", 0.4487, 0.25, 0.1736], ["O", "2e", 0.2142, 0.25, 0.0504], ["O", "2e", 0.2686, 0.25, 0.4528], ["O", "2e", 0.5699, 0.25, 0.054], ["O", "2e", 0.8368, 0.25, 0.9389], ["O", "2e", 0.9273, 0.25, 0.4469], ["O", "4f", 0.0059, 0.0132, 0.2145], ["O", "4f", 0.4947, 0.5307, 0.7048], ["H", "2e", 0.7422, 0.25, 0.9877]], "relaxed_in": "r²SCAN+U (U = 1.7 eV on Mn and 1 eV on V)", "starting_structure": "a measured one from the Crystallography Open Database"}, "ground_state": {"method": "r²SCAN+U", "program": "dft", "energy_above_hull_meV_per_atom": 0, "magnetic_order": "ferromagnetic", "kind_of_order_is_decided_in_this_method": false}, "notes_on_the_results": {"notes": ["The conductivity isn't settled, since at 600 K the calculated widths of its phonons are on average 8.0% of their frequencies, and we trust this perturbation theory only up to 8%. Without four-phonon scattering, whose calculated rates are unsure once they are so high, the mean width would be 5.0%. The fitted force constants give no imaginary phonon.", "The solution itself came to 0.95 W/(m K), as a mean over directions. That and the figures below may be far off, and count as no values. In our tests, crystals that were too anharmonic mostly came out at 0.4 to 0.9 times their measured conductivities, but CuI at 4 times. The force constants were fitted to the forces in 70 randomly displaced supercells, with Born charges found by perturbation theory with PBEsol+U, on the crystal as relaxed in that, with a U of 3.9 eV on Mn and 2.4 eV on V.", "By direction, the solution came to 0.84 W/(m K) along a, 1.05 along b and 1.01 along c, and its principal values are 0.79, 1.02 and 1.05. The lowest lies 5° from the normal to b and c.", "The heat capacity is 2.68 MJ/(m³ K). In displacements as large as classical thermal motion's, the cubic forces are 22% of the harmonic ones. The strongest bonds set that figure, which says little of a loosely held atom. Over all the modes, most of which carry little heat, the phonons' widths are on average 8.0% of their frequencies, and would be 5.0% without four-phonon scattering. Four-phonon collisions make 29% of the scattering of those that carry the heat.", "Half of the heat is carried by phonons below 55 cm⁻¹, and nine tenths below 422, in a spectrum that reaches 3061 and whose widest gap runs from 1115 to 3010. Half is carried by free paths of over 2.5 nm, in modes that hold 0.96% of the heat capacity. Half is carried by phonons that are faster than 2.2 km/s, and half by those that live longer than 1.2 ps. These medians follow whichever modes still carry the heat, so more scattering can raise them.", "By frequency, in steps of 100 cm⁻¹ from zero, the shares of the heat are 70, 9, 4, 5, 3, 2, 0 and 3%, with 4% above 800. By branch, counted from the lowest at each wavevector, the first 6 carry 8, 21, 10, 9, 13 and 3%, and the other 84 together 36%.", "These are the 8 modes with the largest shares of the heat on this mesh of 175 wavevectors, each with its number of equivalent wavevectors, its frequency, speed and lifetime, and their joint share: branch 2 at q = (0, 0, 1/5), ×2, 21 cm⁻¹, 2.9 km/s, 14 ps, 5.0%; branch 4 at q = (0, 1/7, 0), ×2, 36 cm⁻¹, 4.3 km/s, 4.1 ps, 3.4%; branch 5 at q = (0, 1/7, 1/5), ×4, 58 cm⁻¹, 4.3 km/s, 2.3 ps, 3.3%; branch 2 at q = (1/5, 0, 0), ×2, 29 cm⁻¹, 3.2 km/s, 6.2 ps, 3.2%; branch 1 at q = (0, 1/7, 0), ×2, 20 cm⁻¹, 2.5 km/s, 10 ps, 2.8%; branch 2 at q = (0, 1/7, 0), ×2, 23 cm⁻¹, 2.9 km/s, 7.4 ps, 2.8%; branch 5 at q = (0, 0, 1/5), ×2, 45 cm⁻¹, 5.3 km/s, 2.2 ps, 2.7%; branch 2 at q = (1/5, 0, −1/5), ×2, 26 cm⁻¹, 2.8 km/s, 5.5 ps, 2.2%. The modes nearest Γ also stand for the longer waves that the mesh misses, so their shares, and those of the lowest frequencies, depend on the mesh. The four-phonon rates are sampled at random, so the lifetime and share of a mode that is scattered mostly that way can be far off.", "It would be 28% higher without four-phonon scattering, the same with one isotope of each element, and 1% lower by relaxation times, which treat every collision as resisting the flow. Tunnelling between modes gives 52% of it, or 0.49 W/(m K), which is left out of the shares of the heat above. Our own correction for the longest sound waves, which phono3py's mesh samples poorly, gives 8% of the conductivity. In grains of 100 nm, whose walls scatter every phonon, it is 0.92 W/(m K), or 97% as much. That includes 0.50 W/(m K) of tunnelling, which was calculated again with the walls' scattering added to the modes' widths. Of the heat in those grains, tunnelling aside, half is carried below 58 cm⁻¹ and nine tenths below 474, and the lowest three branches carry 36%. With tunnelling, the conductivity within such a grain is 0.81 W/(m K) along a, 1.02 along b and 0.97 along c. Tunnelling isn't calculated again for the mean values without four-phonon scattering and with one isotope of each element, but is held at 0.49 W/(m K).", "By the fitted force constants, the lowest optical mode at Γ is 6 cm⁻¹, moving the atoms mostly along b, with 61% of its kinetic energy on Ba (41% on Ba1 and 20% on Ba2) and 36% on O (13% on O3); and the lowest mode of the waves that double the cell, at q = (0, 0, 1/2), is 17 cm⁻¹, moving the atoms mostly along b, with 62% of its kinetic energy on Ba (49% on Ba1 and 13% on Ba2) and 34% on O (18% on O3). Under 40 cm⁻¹ the fit can be off by tens of cm⁻¹, and can hide a weak instability. A mode can be low because its atoms are heavy, so these shares needn't show which atom is held most loosely.", "At 600 K its phonons are strongly damped. Heat then also shifts their frequencies, which is left out, and can change the value by a third or more. Hydrogen's zero-point motion is large, and its effect on the force constants is left out. In our test, r²SCAN gave LiH 1.5 times its measured conductivity, and NaH 3 times a pressed pellet's.", "Its harmonic spectrum, by frozen waves, leaves it unsettled whether any mode is imaginary. The lowest came out at 7i cm⁻¹ at Γ.", "The remaining notes are on the crystal's structure and ground state.", "The magnetic order is undecided, since the lowest states are too close to rank with confidence."]}, "run_times": {"this_property": ["Drawing of randomly displaced supercells: 4 s on 4 vCPUs (Intel Xeon).", "r²SCAN+U single point, 74 runs (spin-polarised): from 27 s (90 atoms, 6 k-points) to 4.9 min (150 atoms, 9 k-points) on 16 vCPUs, summing to 2.1 h.", "PBEsol+U single point, 4 runs (30 atoms, spin-polarised): from 26 s (24 k-points) to 87 s (128 k-points) on 4 vCPUs, summing to 3.6 min.", "PBEsol+U search for the lowest filling of the orbitals (30 atoms, 9 k-points, spin-polarised, light settings): 9 s on 4 vCPUs (AMD EPYC 9R45).", "PBEsol+U relaxation (30 atoms, 48 k-points, spin-polarised, 7 steps): 2.1 min on 4 vCPUs (Intel Xeon 6975P-C).", "PBEsol+U single point with band energies, 2 runs (30 atoms, 100 k-points, spin-polarised): 88 s (bands at 29 k-points) and 5.1 min (bands at 92 k-points) on 4 vCPUs (Intel Xeon).", "PBEsol+U DFPT permittivity and Born charges with their ground state (30 atoms, 60 k-points, further k-points of its own for the field's response, spin-polarised): 10 s on one H100 GPU.", "phono3py and FourPhonon, phonon Boltzmann transport with three-phonon scattering and randomly sampled four-phonon processes, after a fit of force constants to given forces (30 atoms, 175 three-phonon q-points): 11 min on 16 vCPUs (AMD EPYC).", "Together these used 38 vCPU-hours and 10 s of an H100."]}}